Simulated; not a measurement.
{"formula": "MgSiAsP", "space_group": "Cc", "property": "point defect", "of": {"defect": "O on P's site"}, "method": {"name": "r²SCAN supercell at one k-point, searched from several starting structures in PBEsol, corrected for its size, and set against HSE06's band edges", "program": "VASP 6.6.1, with our DFT code for the band edges and the permittivity, and pydefect 0.10.1 for the correction", "known_error": "Twenty donors' levels were 0.15 eV from measured ones on average, but the seven deeper than 0.1 eV were 0.4 off and the worst 1.4; formation energies were 0.5 eV off for Schottky and Frenkel pairs, nearly all in halides, and a like calculation of neutral oxygen vacancies was 0.8 eV off."}, "notes": ["Charges from +1 to −1 were calculated, in a supercell of 48 atoms whose images lie 10.5 Å apart. There, at one mean-value k-point, away from Γ, VASP relaxed ten defect structures with PBEsol, and then, with r²SCAN, the best at each charge that the defect held. A relaxation stops, often at its first step in the second functional, once it is predicted to gain under 4 meV more in the first or 8 meV in the second, and that gain is counted. One that runs out of steps may have up to 50 meV left. The size correction (after Kumagai and Oba) uses a static permittivity of 10.4 to 10.7 by axis.", "O₂ is taken as no richer than at 1000 K and 1 bar, and all else is at 0 K.", "Only the nearest neighbours are listed, so longer bonds may be left out.", "The remaining notes are on the crystal's structure and ground state.", "The gap in r²SCAN is typically 20 to 30% too narrow, by our tests."], "values": {"host_band_gap_eV": 1.86, "stable_charges": [1, 0, -1], "transition_levels": [{"charges": "+1/0", "above_valence_band_eV": 1.04, "below_conduction_band_eV": 0.82}, {"charges": "0/-1", "above_valence_band_eV": 1.38, "below_conduction_band_eV": 0.49}], "formation_energy_with_fermi_level_at_valence_band_top_eV": {"+1": 1.2, "0": 2.24, "-1": 3.62}, "formation_energy_with_fermi_level_in_mid_gap_eV": 2.13, "growth_for_these_energies": {"favours_the_defect": "most", "chemical_potentials_from_elements_at_0_K_eV": {"O": -4.79, "P": -0.46}, "in_equilibrium_with": ["elemental Si", "solid MgSiAs₂ from the Materials Project", "solid Mg₂SiO₄ from the Materials Project"]}, "unpaired_electrons": {"+1": 0, "0": 1, "-1": 0}, "capture_of_a_carrier": {"charge_before": 0, "captures": "hole", "zero_phonon_line_eV": 1.04, "relaxation_energy_eV": 0.43, "mean_phonon_energy_meV": 29, "huang_rhys_factor": 15.0, "classical_barrier_to_nonradiative_capture_eV": 0.22, "emission_peak_if_radiative_eV": 0.62, "emission_width_at_300_K_eV": 0.37}}, "structure": {"cell": {"a": 8.232, "b": 8.232, "c": 6.594, "beta": 127.78}, "sites": [["Mg", "4a", 0, 0.1317, 0], ["Si", "4a", 0.0118, 0.3802, 0.4996], ["As", "4a", 0.1519, 0.1429, 0.7494], ["P", "4a", 0.1127, 0.3969, 0.2502]], "relaxed_in": "r²SCAN", "starting_structure": "a calculated one from the Open Quantum Materials Database"}, "ground_state": {"method": "r²SCAN", "program": "our DFT code", "energy_above_hull_meV_per_atom": 2, "magnetic_order": "none"}, "notes_on_the_results": {"notes": ["Aligned by the mean electrostatic potential, HSE06's valence-band top lies 0.26 eV below r²SCAN's, and its conduction-band bottom 0.07 eV above r²SCAN's, whose gap is 1.53 eV with the supercell's settings. Unless it is said below, a deep level stays put while those edges move, so its depth changes by that edge's shift.", "At a charge of +1, it has 1 Si at 1.68 Å and 2 Mg at 2.05 to 2.08 Å, where P had 2 Si at 2.26 Å and 2 Mg at 2.55 Å (of which 1 Si is now 3.46 Å away), and lies 0.6 Å off the site. At a charge of 0, with one unpaired electron and 50% of the atoms' spin on one Si, it has 1 Si at 1.68 Å and 2 Mg at 2.05 Å, where P had 2 Si at 2.26 Å and 2 Mg at 2.55 Å (of which 1 Si is now 3.23 Å away), and lies 0.7 Å off the site. At a charge of −1, it has 1 Si at 1.66 Å and 2 Mg at 2.03 Å, where P had 2 Si at 2.26 Å and 2 Mg at 2.55 Å (of which 1 Si is now 3.14 Å away), and lies 0.9 Å off the site, and one Mg atom has moved 0.9 Å towards the defect's site.", "These energies put the crystal 2 meV per atom above its competing phases of other formulas, which is within the functional's error, so it is taken as level with them, which narrows the chemical potentials' range or fixes them.", "At a charge of 0 the defect can capture a hole from the valence-band top, which frees 1.04 eV. The atoms then move, by 3.2 amu^½ Å in mass-weighted distance, and give 0.43 eV to phonons, so the emission peaks at 0.62 eV. Of that relaxation, 0.05 eV is the correction for the cell's size, mostly for the ions' polarisation beyond it. The motion and its forces are only those within the cell. By the forces that set off that motion, the phonons' mean energy is 29 meV, and so the Huang–Rhys factor is 15. That makes the band 0.26 eV wide at half its height in the cold, and 0.37 eV at 300 K. The two states' parabolas cross 0.22 eV up, which is the classical barrier to capture without light. Any error in HSE06's gap passes into these energies. Stiff modes rule the phonons' mean energy, so the Huang–Rhys factor is a lower bound. In our tests in GaN, this method's emission peaks were 0.15 to 0.9 eV too low."]}, "run_times": {"this_property": ["Our DFT code, r²SCAN single point (8 atoms, 60 k-points): 7 s on 4 vCPUs (AMD EPYC).", "Our DFT code, HSE06 single point with band energies (8 atoms, 60 k-points, bands at 4 k-points): 65 s on 16 vCPUs (AMD EPYC).", "Our DFT code, r²SCAN single point with band energies (8 atoms, 5×5×5 k-mesh, bands at 4 k-points): 13 s on 4 vCPUs (AMD EPYC).", "Our DFT code, r²SCAN DFPT Γ-point phonons, permittivity and Born charges with their ground state (8 atoms, 80 k-points, further k-points of its own for the field's response): 46 s on 16 vCPUs (AMD EPYC).", "pydefect, finite-size charge corrections, 11 runs: 1 to 3 s each on 4 vCPUs (AMD EPYC), summing to 23 s.", "Its runs, timed or not, include those on the perfect crystal, and any on an element, but not those behind its hull of competing phases."]}}